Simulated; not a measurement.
{"film": "amorphous In–Ga–Zn oxide (In:Ga:Zn = 3:1:1)", "defect": "an oxygen vacancy", "method": "Plane-wave PAW DFT in VASP 6.6.1, with the potentials In_d, Ga_d_GW, Zn, O and H, at 450 eV, in a periodic amorphous cell of about 72 metal atoms, made self-consistent at the one k-point (¼, ¼, ¼). Each run begins with a rough one in PBEsol, which in a charged cell gives a BRMIX warning, as it starts from neutral atoms. Every run is a single point at a structure that r²SCAN relaxed in our DFT code, in a cell that a learned potential had quenched. A defect's structure is a minimum from a search about one site. It needn't be the lowest there, nor its charge the stable one. The cell has one defect for about 100 O, and a uniform background cancels any charge. Its O are matched to the perfect film's by the least movement, which also names any vacant site, and a distance from the defect is from the nearest of that site and its H. r²SCAN and LAK are meta-GGAs, and HSE06 is a screened hybrid. A quadrupole coupling, as NMR sees it, is C_Q = eQV_zz/h, where V_zz is the largest principal value in size of the electric field gradient at the nucleus, with the atoms at rest and no spin. η is that tensor's asymmetry, from 0 to 1, and near 1 the sign of C_Q means little. Q is 2.85783 for ²H, −25.58 for ¹⁷O, 772 for ¹¹⁵In, 107 for ⁷¹Ga and 122 for ⁶⁷Zn, in mb (Pyykkö, Mol. Phys. 116, 1328, 2018), the last good to 8%. The cores are frozen, so their polarisation is left out. The atoms described are any H, any hydroxyl's O, the nearest metal to any H on metal and, where electrons are trapped, the nearby metal or pair of metals whose spheres gain most s electrons in r²SCAN. Beside an H, those must also match the metals that hold the electrons in our DFT code. If that leaves no O or no metal, the most changed one is added, which is that within 4 Å whose 1s level the defect moves most, up or down. In, Ga and Zn count as bonded to O within 2.65, 2.35 and 2.5 Å, and to H within 2.45, 2.2 and 2.25, and H to O within 1.3.", "film's_making": "The film is modelled by 8 cubic, periodic and stoichiometric cells of 168 atoms, with no surface and no hydrogen of their own. A learned potential cooled each from a melt, at 10 K/ps from 1,900 to 700 K, at no pressure. r²SCAN relaxed the cells to zero pressure, though a cube keeps a shear stress of about 1 GPa, and aged them: it put a vacancy (neutral, and +2) or a proton at each O, or a hydride beside each metal atom, relaxed, undid that and relaxed again, and kept any form that was over 0.04 eV lower with no O–O or metal–metal bond. A wider search can still find lower ones. A sputtered or ALD film isn't made so, and its structure may differ.", "known_errors": "Against PySCF's r²SCAN with all electrons in 11 small molecules, the gradients at In, Ga and Zn were on average 10 to 12% too small with the usual potentials, and 2 to 4% with semicore ones, which free the next s and p shells. With either they were about 4% too small at O, and 3% too large at H. In four cells of amorphous InGaZnO₄, semicore potentials raised In's by 10%, Ga's by 9% and Zn's by 4%. No value here is corrected for that. In five defects' cells with the usual potentials, a cutoff of 600 eV or four k-points moved an element's in r²SCAN by under 1% on average. No larger cell was tried, and no second code has repeated a film.", "lab_check": "Against seven measured couplings of Zn, Ga and O in crystalline oxides and hydroxides, r²SCAN's median miss was 20%, which misses our bar of 15%, LAK's 20% and HSE06's 18%. r²SCAN's were 20 to 26% too small at three Ga, 43% at the one Zn, and up to 17% too large at three O. With semicore potentials, which we tried afterwards, its median miss was 18%. We found none at In or H, or in a film.", "series": "Quadrupole couplings: oxygen vacancies in amorphous In–Ga–Zn oxide (In:Ga:Zn = 3:1:1)", "cell": {"name": "cell 1, site 95", "atoms_with_no_defect": "In42 Ga14 Zn14 O98", "side_Å": 13.01, "film's_density_g/cm³": 6.27}, "charge": "+2", "metals_about_the_vacant_site_in_the_perfect_film": "In2GaZn", "atoms_within_4_Å_of_the_defect_or_described_below,_by_their_numbers_in_this_cell,_xyz_in_Å": "the vacant site: 0.00 0.00 0.00; Zn 64: -1.09 -1.49 -0.92; O 89: 1.08 -1.76 -0.77; O 82: 1.17 0.52 1.88; O 77: -0.04 2.28 -0.55; In 18: 1.79 -1.21 1.02; O 144: -1.05 -0.04 -2.20; Ga 42: 0.13 1.34 -2.12; In 30: -0.29 1.90 1.84; O 105: -2.82 -0.62 -0.26; O 78: -1.82 0.37 2.62; O 142: 1.82 0.65 -2.58; Zn 69: 1.69 -1.26 -2.54; O 124: 0.34 -2.53 2.10; O 127: 3.42 0.03 0.19; In 25: -3.17 0.99 1.04; O 143: -1.05 -3.35 -0.56; In 9: 3.02 1.62 1.60; In 40: -1.35 -1.62 3.17; O 162: -2.08 2.89 1.37; In 20: -3.13 0.47 -2.24", "about_this_form": ["The film doesn't go back once this defect is undone, so its changes include a lasting rearrangement."], "nuclei": [{"nucleus": "¹⁷O of atom 89", "is": "the most changed O within 4 Å", "neighbours_(and_how_many_O_each_metal_has)": "Zn at 1.94 Å (4 O), In at 2.01 Å (5 O), In at 2.10 Å (6 O), Zn at 2.19 Å (4 O)", "from_the_defect_Å": 2.2, "in_the_perfect_film": "Zn at 1.91 Å (4 O), In at 2.02 Å (6 O), In at 2.03 Å (6 O)", "moved_from_there_Å": 1.07, "in_the_perfect_film_in_r²SCAN": {"C_Q_MHz": 4.06, "η": 0.25}, "C_Q_MHz": {"r²SCAN": 2.76, "LAK": 2.6, "HSE06": 2.9}, "η": {"r²SCAN": 0.14, "LAK": 0.21, "HSE06": 0.16}}, {"nucleus": "⁶⁷Zn of atom 64", "is": "the most changed metal within 4 Å", "neighbours": "O at 1.89, 1.93, 2.05 and 2.19 Å; nearest metal In at 3.12 Å", "from_the_defect_Å": 2.07, "in_the_perfect_film": "O at 1.91, 1.97, 1.99 and 2.03 Å; nearest metal Ga at 2.89 Å", "moved_from_there_Å": 0.29, "in_the_perfect_film_in_r²SCAN": {"C_Q_MHz": -21.5, "η": 0.74}, "C_Q_MHz": {"r²SCAN": 40.6, "LAK": 41.4, "HSE06": 40.9}, "η": {"r²SCAN": 0.86, "LAK": 0.84, "HSE06": 0.91}}], "other_atoms_within_4_Å": {"columns": "the atom (and its neighbours), its distance from the defect in Å, C_Q in MHz in the perfect film in r²SCAN, the same here in r²SCAN, LAK and HSE06, and η here in r²SCAN", "rows": ["O 82 (In3) 2.27 -3.02 -4.51 -4.11 -4.81 0.81", "O 77 (In3Ga) 2.35 3.00 -3.22 -3.05 -3.33 0.42", "In 18 (5 O, was 6 O) 2.39 -302 -157 -157 -164 0.84", "O 144 (InGaZn) 2.44 4.34 4.69 4.35 4.91 0.30", "Ga 42 (4 O, was 5 O) 2.51 24.3 16.3 16.3 17.0 0.33", "In 30 (6 O, was 7 O) 2.66 -340 -376 -374 -398 0.39", "O 105 (In2GaZn) 2.90 2.91 3.37 3.23 3.42 0.39", "O 78 (In4) 3.21 2.90 2.27 2.06 2.46 0.94", "O 142 (InGaZn2) 3.22 1.49 -1.13 -1.12 -1.13 0.38", "Zn 69 (4 O) 3.30 -15.4 19.7 20.1 20.4 0.72", "O 124 (In3Ga) 3.31 -1.09 -1.15 -1.02 -1.28 0.73", "O 127 (In2Zn2) 3.43 -3.11 2.32 2.17 2.49 0.73", "In 25 (5 O) 3.48 -211 -212 -210 -226 0.62", "O 143 (In2GaZn) 3.55 -1.92 -1.80 -1.74 -1.84 0.69", "In 9 (6 O, was 5 O) 3.78 154 100 99 105 0.10", "In 40 (5 O) 3.81 164 153 149 164 0.62", "O 162 (In4) 3.81 -2.41 -2.05 -2.01 -2.10 0.15", "In 20 (6 O) 3.88 120 128 127 133 0.69"]}, "run_times": ["r²SCAN ground state, with core levels and field gradients, in VASP, 2 runs (167 to 168 atoms): 529 to 683 s each on 16 vCPUs (Intel Xeon).", "LAK ground state, with core levels and field gradients, in VASP (167 atoms): 1,112 s on 16 vCPUs (AMD EPYC).", "HSE06 ground state, with core levels and field gradients, in VASP (167 atoms): 3,451 s on 16 vCPUs (AMD EPYC)."]}